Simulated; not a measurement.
{"formula": "Cs2Ca(TeO3)2", "space_group": "R-3m", "property": "Bader charges", "method": {"name": "r²SCAN, with Bader's analysis of the density", "program": "our DFT code", "known_error": "In our tests on over 100 crystals, our DFT code's and VASP's mean charges of an element differed by 0.01 e in the median, and by about 0.3 e at most, in perchlorates, where our DFT code's match a calculation with all the electrons."}, "notes": ["A Bader charge is not an oxidation state: in a salt it's usually smaller, and in an alloy it also counts how the atoms share the space.", "Our own script averages the atoms' charges, and gives any maximum of the density on a bond between two like atoms of a non-metal or metalloid to those atoms.", "The values leave out spin–orbit coupling.", "The remaining notes are on the crystal's structure and ground state.", "The gap in r²SCAN is typically 20 to 30% too narrow, by our tests."], "structure": {"cell": {"a": 6.153, "c": 21.016}, "sites": [["Cs", "6c", 0, 0, 0.1907], ["Ca", "3a", 0, 0, 0], ["Te", "6c", 0, 0, 0.3669], ["O", "18h", 0.1581, 0.8419, 0.5951]], "relaxed_in": "r²SCAN", "starting_structure": "a calculated one, made by putting other elements into a structure from the Materials Project or the Crystallography Open Database and relaxing it with the learned potential PET-OMat"}, "values": {"mean_charges_e": {"Cs": 0.87, "Ca": 1.63, "Te": 2.16, "O": -1.28}, "mean_basin_volumes_Å3": {"Cs": 33.2, "Ca": 12.1, "Te": 20.3, "O": 18.2}}, "ground_state": {"method": "r²SCAN", "program": "our DFT code", "energy_above_hull_meV_per_atom": 7, "magnetic_order": "none"}, "run_times": {"this_property": ["Our DFT code, r²SCAN single point with Bader charges (11 atoms, 196 k-points): 26 s on 4 vCPUs (Intel Xeon)."]}}